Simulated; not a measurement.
{"material": "HfO2, as a (111) film at -1% biaxial strain", "wanted": "its permittivity, stiffness and piezoelectric constants", "series": ["Fluorite oxides, in a cell of 32 formula units, as a (111) film at -1% strain: the host changes", "HfO2, in a cell of 32 formula units, as a film at -1% strain: the film's plane changes", "HfO2, in a cell of 32 formula units, as a (111) film: the strain changes"], "method": "Plane-wave PAW DFT in our DFT code, at 0 K, in a neutral periodic cell of 32 formula units, Hf32O64, with a smooth cutoff centred at 570 eV (510 in HSE06). Structures were searched with the learned potential PET-MAD, and relaxed on the forces of r²SCAN+rVV10. The film is a bulk cell with no surfaces, whose plane is held at this strain from the same composition's stress-free polar phase (positive is tensile). It can stretch and shear out of that plane. The other phases are clamped to that plane, each in the lowest of the orientations that fit it best. One that wasn't found may last in an orientation that fits less well. Values in r²SCAN, PBEsol and LDA are each relaxed again in that functional, on its own lattice. Gaps are between the last filled and the first empty level on four k-points that include Γ, after a search for lower electronic states, and HSE06's are on the r²SCAN+rVV10 structures. Optical permittivities and Born charges are by perturbation theory, on k-points that our DFT code refines. The ions' harmonic response, the stiffness and the Berry phases are by finite differences on the k-point (¼, ¼, ¼).", "definitions": "Permittivities are relative and at fixed strain, stiffnesses are at fixed field, and piezoelectric constants are the proper ones. All are those of one domain, with no part from moving walls, hopping defects or a change of phase. Axes 1, 2 and 3 are x, y and z, which lie along or near each cell's a, b and c. In the polar phase a is the long axis, and c points along the polarisation as counted from the fluorite structure. The tetragonal phase has a cell like the fluorite's, and its fourfold axis is that of its largest shift, which is usually a. d33f is along the normal of the film, with the plane across it clamped. A mean is a third of the trace. Stiffnesses are the slopes of the stress in the strained state, and C13 is that of σ3. The effective polar frequency is that at which one vibration with all the Born charges' strength would give the ions' part of the permittivity. The shifts are means along axis 3, for a field or a strain along it, and linearity is tested only there. Coordinations are Hoppe's effective ones.", "known_errors": ["Mean errors of r²SCAN+rVV10 against measurements at room temperature, with marks that were set beforehand: monoclinic and polar fluorites' static permittivity, 17% on 4 values (mark 25%); bulk yttria-stabilised zirconia's static permittivity, 21% on 4 values (mark 20%) and 44% on 1 change with doping, which misses; doped tetragonal and cubic films' static permittivity, 41% on 6 values (mark 25%), which misses; yttria-stabilised zirconia's optical permittivity, 9% on 1 value (mark 10%).", "For HfO2 and its alloys alone, the sizes were off by these amounts: static permittivity −31 to +145% (8 values).", "For ZrO2 and its alloys alone, the sizes were off by these amounts: static permittivity −11 to +27% (6 values); optical permittivity +9% (1 value).", "Laboratories differ by up to about half on these permittivities. Stiffnesses, piezoelectric constants, strained films and uncompensated vacancies weren't checked against measurements.", "Against denser k-meshes, in one or two doped cells, the semilocal permittivities, stiffnesses and e33 moved by 0.2% at most, and the shears' e by under 2%, but the one k-point splits tetragonal HfO2's two equal principal values by up to 6%.", "In 16 polar cells VASP, along our DFT code's patterns of shifts, differed on average by 2.9% in the ions' part of ε33, 3.7% in e33 and 0.6% in C33.", "In 3 doped hafnias, the standard deviation between two or three quasi-random arrangements was 0 to 2% in the monoclinic phase's mean static permittivity, 1 to 5% in the polar one's, 18 to 39% in the tetragonal one's and 7 to 43% in e33.", "In 5 doped zirconias, the standard deviation between two or three quasi-random arrangements was 0 to 1% in the monoclinic phase's mean static permittivity, 1 to 10% in the polar one's, 2 to 7% in the tetragonal one's and 3 to 32% in e33."], "doubts": ["Some of these results are doubtful; see the notes after them."], "phases": {"polar orthorhombic (Pca2₁)": {"mean_static_permittivity": {"r²SCAN+rVV10": 20.3, "r²SCAN": 20.9, "PBEsol": 21.6, "LDA": 20.5}, "static_permittivity_normal_to_the_film": {"r²SCAN+rVV10": 21.1, "r²SCAN": 21.7, "PBEsol": 22.4, "LDA": 21.2}, "static_permittivity_11_22_33": {"r²SCAN+rVV10": [18.2, 22.0, 20.7], "r²SCAN": [18.6, 22.8, 21.3], "PBEsol": [19.3, 23.8, 21.6], "LDA": [18.5, 22.6, 20.4]}, "mean_optical_permittivity": {"r²SCAN+rVV10": 4.74, "r²SCAN": 4.72, "PBEsol": 5.14, "LDA": 5.17}, "e33_C_per_m2": {"r²SCAN+rVV10": -1.53, "r²SCAN": -1.38, "PBEsol": -1.47, "LDA": -1.64}, "e31_C_per_m2": {"r²SCAN+rVV10": -1.34, "r²SCAN": -1.53, "PBEsol": -1.32, "LDA": -1.11}, "e32_C_per_m2": {"r²SCAN+rVV10": -1.46, "r²SCAN": -1.45, "PBEsol": -1.41, "LDA": -1.39}, "e15_C_per_m2": {"r²SCAN+rVV10": -0.18, "r²SCAN": -0.22, "PBEsol": -0.17, "LDA": -0.12}, "e24_C_per_m2": {"r²SCAN+rVV10": 0.66, "r²SCAN": 0.66, "PBEsol": 0.7, "LDA": 0.72}, "d33f_pm_per_V": {"r²SCAN+rVV10": -2.11, "r²SCAN": -2.3, "PBEsol": -2.1, "LDA": -1.8}, "C11_C22_C33_GPa": {"r²SCAN+rVV10": [442, 428, 411], "r²SCAN": [423, 428, 416], "PBEsol": [421, 408, 393], "LDA": [457, 428, 405]}, "C23_C13_C12_GPa": {"r²SCAN+rVV10": [141, 134, 176], "r²SCAN": [141, 127, 166], "PBEsol": [138, 132, 170], "LDA": [147, 148, 190]}, "C44_C55_C66_GPa": {"r²SCAN+rVV10": [102, 106, 149], "r²SCAN": [100, 101, 144], "PBEsol": [94, 99, 140], "LDA": [99, 108, 151]}, "gap_eV": {"r²SCAN+rVV10": 4.99, "r²SCAN": 4.99, "PBEsol": 4.39, "LDA": 4.38, "HSE06": 6.16}, "lattice_constants_A": {"r²SCAN+rVV10": [5.207, 4.999, 5.027], "r²SCAN": [5.222, 5.011, 5.043], "PBEsol": [5.205, 4.999, 5.025], "LDA": [5.159, 4.959, 4.981]}, "what_explains_them_in_r²SCAN+rVV10": {"angles_deg": [89.3, 89.3, 89.3], "volume_per_cation_site_A3": 32.71, "density_g_per_cm3": 10.686, "by_element": {"Hf": {"coordination": 6.8, "bond_A": 2.125, "bader_charge_e": 2.73, "mean_born_charge_e": 5.21, "shift_against_O_pm_per_MV_per_cm": 0.64, "shift_against_O_pm_per_percent_of_strain": -1.09}, "O": {"coordination": 3.4, "bond_A": 2.123, "bader_charge_e": -1.36, "mean_born_charge_e": -2.6}}, "mean_stress_in_the_plane_GPa": -4.3, "anions'_mean_polar_shift_A": 0.294, "effective_polar_frequency_per_cm": 320, "ions'_part_of_the_permittivity_33": {"linear": 16.1, "between fields of ±1 MV/cm": 16.1}, "with_the_ions_clamped": {"e33_C_per_m2": 0.63, "C33_GPa": 466}, "ions'_part_of_e33_C_per_m2": {"linear": -2.16, "between strains of ±0.5%": -2.16}}}, "tetragonal (P4₂/nmc)": {"orientation": "It has its fourfold axis at about 55° to the film's normal.", "mean_static_permittivity": {"r²SCAN+rVV10": 152.1, "r²SCAN": 48.8, "PBEsol": 166.6, "LDA": 63.7}, "static_permittivity_normal_to_the_film": {"r²SCAN+rVV10": 274.0, "r²SCAN": 63.1, "PBEsol": 300.3, "LDA": 91.5}, "static_permittivity's_principal_values": {"r²SCAN+rVV10": [16.7, 56.3, 383.3], "r²SCAN": [16.9, 44.4, 85.0], "PBEsol": [17.9, 61.0, 420.9], "LDA": [18.1, 48.8, 124.3]}, "mean_optical_permittivity": {"r²SCAN+rVV10": 4.77, "r²SCAN": 4.7, "PBEsol": 5.18, "LDA": 5.22}, "gap_eV": {"r²SCAN+rVV10": 5.18, "r²SCAN": 5.03, "PBEsol": 4.54, "LDA": 4.46, "HSE06": 6.32}, "lattice_constants_A": {"r²SCAN+rVV10": [5.178, 5.033, 5.035], "r²SCAN": [5.207, 5.046, 5.048], "PBEsol": [5.172, 5.031, 5.033], "LDA": [5.106, 4.989, 4.991]}, "share_of_Hf_and_Zr_with_eight_bonds_of_those_that_vacancies_allow": {"r²SCAN+rVV10": 1.0, "r²SCAN": 1.0, "PBEsol": 1.0, "LDA": 1.0}, "what_explains_them_in_r²SCAN+rVV10": {"angles_deg": [88.8, 89.5, 89.3], "volume_per_cation_site_A3": 32.79, "density_g_per_cm3": 10.659, "by_element": {"Hf": {"coordination": 6.6, "bond_A": 2.136, "bader_charge_e": 2.74, "mean_born_charge_e": 5.28, "shift_against_O_pm_per_MV_per_cm": 8.37}, "O": {"coordination": 3.3, "bond_A": 2.136, "bader_charge_e": -1.37, "mean_born_charge_e": -2.64}}, "mean_stress_in_the_plane_GPa": -2.0, "anions'_mean_tetragonal_shift_along_a_b_c_A": [0.26, 0.0, 0.0], "effective_polar_frequency_per_cm": 104, "ions'_part_of_the_permittivity_33": {"linear": 213.1, "between fields of ±1 MV/cm": 202.8}}}, "monoclinic (P2₁/c)": {"orientation": "It has its long axis (when stress-free) at about 55° to the film's normal, its twofold axis at about 55° to the film's normal and the normal within its acute angle.", "mean_static_permittivity": {"r²SCAN+rVV10": 21.3, "r²SCAN": 21.9, "PBEsol": 21.8, "LDA": 20.5}, "static_permittivity_normal_to_the_film": {"r²SCAN+rVV10": 19.5, "r²SCAN": 20.0, "PBEsol": 20.3, "LDA": 19.3}, "static_permittivity's_principal_values": {"r²SCAN+rVV10": [14.6, 20.7, 28.6], "r²SCAN": [14.8, 21.3, 29.6], "PBEsol": [15.3, 21.3, 28.8], "LDA": [14.9, 20.1, 26.6]}, "mean_optical_permittivity": {"r²SCAN+rVV10": 4.56, "r²SCAN": 4.53, "PBEsol": 4.94, "LDA": 4.96}, "gap_eV": {"r²SCAN+rVV10": 5.16, "r²SCAN": 5.13, "PBEsol": 4.49, "LDA": 4.5, "HSE06": 6.31}, "lattice_constants_A": {"r²SCAN+rVV10": [5.033, 5.151, 5.363], "r²SCAN": [5.047, 5.162, 5.382], "PBEsol": [5.037, 5.15, 5.362], "LDA": [4.995, 5.11, 5.312]}, "what_explains_them_in_r²SCAN+rVV10": {"angles_deg": [84.1, 87.5, 89.6], "volume_per_cation_site_A3": 34.54, "density_g_per_cm3": 10.119, "by_element": {"Hf": {"coordination": 6.3, "bond_A": 2.112, "bader_charge_e": 2.73, "mean_born_charge_e": 5.18, "shift_against_O_pm_per_MV_per_cm": 0.45}, "O": {"coordination": 3.3, "bond_A": 2.116, "bader_charge_e": -1.36, "mean_born_charge_e": -2.59}}, "mean_stress_in_the_plane_GPa": -0.4, "effective_polar_frequency_per_cm": 303, "ions'_part_of_the_permittivity_33": {"linear": 11.5, "between fields of ±1 MV/cm": 11.5}}}}, "changes": {"from": "HfO2, as a (111) film at 0% biaxial strain", "the polar phase's static permittivity normal to the film": {"r²SCAN+rVV10": 0.1, "r²SCAN": 0.0, "PBEsol": 0.1, "LDA": 0.0, "methods_agree_on_the_sign": "too close to tell"}, "the polar phase's e33, in C/m²": {"r²SCAN+rVV10": -0.13, "r²SCAN": -0.1, "PBEsol": -0.13, "LDA": -0.17, "methods_agree_on_the_sign": "yes"}, "the polar phase's d33 with its plane clamped, in pm/V": {"r²SCAN+rVV10": -0.33, "r²SCAN": -0.32, "PBEsol": -0.36, "LDA": -0.35, "methods_agree_on_the_sign": "yes"}, "the tetragonal phase's static permittivity normal to the film, with its fourfold axis at about 55° to the film's normal": {"r²SCAN+rVV10": 174.9, "r²SCAN": -105.4, "PBEsol": 197.2, "LDA": 29.0, "methods_agree_on_the_sign": "no"}, "the monoclinic phase's static permittivity normal to the film, with its long axis (when stress-free) at about 55° to the film's normal, its twofold axis at about 55° to the film's normal and the normal within its acute angle": {"r²SCAN+rVV10": -0.6, "r²SCAN": -0.7, "PBEsol": -0.5, "LDA": -0.3, "methods_agree_on_the_sign": "yes", "note": "In at least one method the other case's monoclinic cell is far from its pure phase."}}, "r²SCAN+rVV10_structure_of_the_polar_phase": {"cell_A": [[10.414, 0.062, 0.068], [0.056, 9.998, 0.068], [0.056, 0.062, 10.053]], "fractional_positions": {"Hf": "0.9839 0.9917 0.9998; 0.9839 0.9917 0.4998; 0.0165 0.7587 0.7506; 0.0165 0.7587 0.2506; 0.9839 0.4917 0.9998; 0.9839 0.4917 0.4998; 0.0165 0.2587 0.7506; 0.0165 0.2587 0.2506; 0.7661 0.9903 0.7497; 0.7661 0.9903 0.2497; 0.7334 0.7592 0.0001; 0.7334 0.7592 0.5001; 0.7661 0.4903 0.7497; 0.7661 0.4903 0.2497; 0.7334 0.2592 0.0001; 0.7334 0.2592 0.5001; 0.4839 0.9917 0.9998; 0.4839 0.9917 0.4998; 0.5165 0.7587 0.7506; 0.5165 0.7587 0.2506; 0.4839 0.4917 0.9998; 0.4839 0.4917 0.4998; 0.5165 0.2587 0.7506; 0.5165 0.2587 0.2506; 0.2661 0.9903 0.7497; 0.2661 0.9903 0.2497; 0.2334 0.7592 0.0001; 0.2334 0.7592 0.5001; 0.2661 0.4903 0.7497; 0.2661 0.4903 0.2497; 0.2334 0.2592 0.0001; 0.2334 0.2592 0.5001", "O": "0.8686 0.8539 0.8753; 0.8820 0.8533 0.6247; 0.8686 0.8539 0.3753; 0.8820 0.8533 0.1247; 0.9346 0.5872 0.8160; 0.8149 0.5877 0.5669; 0.9346 0.5872 0.3160; 0.8148 0.5877 0.0669; 0.8686 0.3539 0.8753; 0.8820 0.3533 0.6247; 0.8686 0.3539 0.3753; 0.8820 0.3533 0.1247; 0.9346 0.0872 0.8160; 0.8148 0.0877 0.5669; 0.9346 0.0872 0.3160; 0.8148 0.0877 0.0669; 0.6181 0.8955 0.8744; 0.6322 0.8957 0.6249; 0.6181 0.8955 0.3744; 0.6322 0.8957 0.1249; 0.6852 0.6617 0.8174; 0.5645 0.6617 0.5669; 0.6852 0.6617 0.3174; 0.5645 0.6617 0.0669; 0.6181 0.3955 0.8744; 0.6322 0.3957 0.6249; 0.6181 0.3955 0.3744; 0.6322 0.3957 0.1249; 0.6852 0.1617 0.8174; 0.5645 0.1617 0.5669; 0.6852 0.1617 0.3174; 0.5645 0.1617 0.0669; 0.3686 0.8539 0.8753; 0.3820 0.8533 0.6247; 0.3686 0.8539 0.3753; 0.3820 0.8533 0.1247; 0.4346 0.5872 0.8160; 0.3148 0.5877 0.5669; 0.4346 0.5872 0.3160; 0.3148 0.5877 0.0669; 0.3686 0.3539 0.8753; 0.3820 0.3533 0.6247; 0.3686 0.3539 0.3753; 0.3820 0.3533 0.1247; 0.4346 0.0872 0.8160; 0.3148 0.0877 0.5669; 0.4346 0.0872 0.3160; 0.3148 0.0877 0.0669; 0.1181 0.8955 0.8744; 0.1322 0.8957 0.6249; 0.1181 0.8955 0.3744; 0.1322 0.8957 0.1249; 0.1852 0.6617 0.8174; 0.0645 0.6617 0.5669; 0.1852 0.6617 0.3174; 0.0645 0.6617 0.0669; 0.1181 0.3955 0.8744; 0.1322 0.3957 0.6249; 0.1181 0.3955 0.3744; 0.1322 0.3957 0.1249; 0.1852 0.1617 0.8174; 0.0645 0.1617 0.5669; 0.1852 0.1617 0.3174; 0.0645 0.1617 0.0669"}}, "notes_on_the_results": {"doubts": ["The methods disagree widely on the tetragonal phase's mean static permittivity: from 48.8 to 166.6.", "The tetragonal phase's atoms moved further after its cell was relaxed, which leaves a stress of 2.4 GPa in r²SCAN.", "In every method the monoclinic cell lies 25 to 28% of the way from the pure phase to the tetragonal phase, so its permittivity can be far from an undistorted one's."]}, "run_times": ["one phase's search with PET-MAD, and its r²SCAN+rVV10 relaxations in our DFT code, 3 runs (96 atoms): 83 to 106 s each on 4 vCPUs (AMD EPYC).", "one phase's r²SCAN+rVV10 relaxations in our DFT code as a clamped film, with starts and steps from PET-MAD, 3 runs (96 atoms): 82 to 222 s each on 4 vCPUs (AMD EPYC).", "r²SCAN+rVV10 relaxations and responses to fields and strains, for 3 phases, in our DFT code (96 atoms): 5,872 s on 8 vCPUs (AMD EPYC).", "the phases relaxed again in r²SCAN, in our DFT code, with steps from PET-MAD (96 atoms): 350 s on 4 vCPUs (AMD EPYC).", "r²SCAN relaxations and responses to fields and strains, for 3 phases, in our DFT code (96 atoms): 2,929 s on 8 vCPUs (AMD EPYC).", "the phases relaxed again in PBEsol, in our DFT code, with steps from PET-MAD (96 atoms): 177 s on 4 vCPUs (AMD EPYC).", "PBEsol relaxations and responses to fields and strains, for 3 phases, in our DFT code (96 atoms): 3,062 s on 8 vCPUs (AMD EPYC).", "the phases relaxed again in LDA, in our DFT code, with steps from PET-MAD (96 atoms): 319 s on 4 vCPUs (AMD EPYC).", "LDA relaxations and responses to fields and strains, for 3 phases, in our DFT code (96 atoms): 2,629 s on 8 vCPUs (AMD EPYC).", "HSE06 single points in our DFT code, with a search for lower electronic states (96 atoms): 28 s on one H200."]}